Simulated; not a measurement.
{"formula": "TiTaZn2", "space_group": "P4/mmm", "property": "a calculation that gave no result", "of": {"calculation": "magnetocrystalline anisotropy", "settings": {"functional": "r2SCAN", "self-consistent": false}}, "method": {"name": "magnetocrystalline anisotropy, for the crystal as relaxed in r²SCAN", "program": "dft"}, "notes": ["The remaining notes are on the crystal's structure and ground state.", "r²SCAN can give a metal moments that are too large, or that the real one lacks, and can choose the wrong order."], "caution": "The crystal's structure or ground state is in some doubt; see the notes after the results.", "structure": {"cell": {"a": 2.821, "c": 7.81}, "sites": [["Ti", "1a", 0, 0, 0], ["Ta", "1b", 0, 0, 0.5], ["Zn", "2h", 0.5, 0.5, 0.2467]], "relaxed_in": "r²SCAN", "starting_structure": "a calculated one from the Alexandria database"}, "ground_state": {"method": "r²SCAN", "program": "dft", "energy_above_hull_meV_per_atom": 69, "magnetic_order": "ferromagnetic", "kind_of_order_is_decided_in_this_method": false}, "notes_on_the_results": {"notes": ["The anisotropy is not settled, since the spins' response to spin–orbit coupling could not be solved.", "The remaining notes are on the crystal's structure and ground state.", "The magnetic order is undecided, since the lowest states are too close to rank with confidence."]}, "run_times": {"this_calculation": ["r²SCAN single point with force-theorem magnetic anisotropy, stopped by an error (4 atoms, 845 k-points, spin-polarised): 15 s on 16 vCPUs (AMD EPYC)."]}}